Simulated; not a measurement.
{"formula": "CuAl3As2Se2", "space_group": "P-4m2", "property": "point defect", "of": {"defect": "Al on Cu's site"}, "method": {"name": "HSE06 supercell at one k-point, with the atoms held where r²SCAN left them after a search in PBEsol, and corrected for its size", "program": "VASP 6.6.1, with our DFT code for the band gap and the permittivities, and pydefect 0.10.1 for the correction", "known_error": "This sort of defect wasn't checked systematically, but donors' levels deeper than 0.1 eV were 0.3 eV from measured ones on average, and anion vacancies' 0.5 eV."}, "notes": ["Charges from +2 to 0 were calculated, in a supercell of 64 atoms whose images lie 11.2 Å apart. There, at one mean-value k-point, away from Γ, VASP relaxed twelve defect structures with PBEsol, and then, with r²SCAN, the best at each charge that the defect held. A relaxation stops, often at its first step in the second functional, once it is predicted to gain under 4 meV more in the first or 8 meV in the second, and that gain is counted. One that runs out of steps may have up to 50 meV left. The size correction (after Kumagai and Oba) uses a static permittivity of 9.4 to 9.7 by axis.", "Only the nearest neighbours are listed, so longer bonds may be left out.", "The remaining notes are on the crystal's structure and ground state.", "r²SCAN puts Cu's and Ag's filled d levels too high, so such a compound's gap is typically 0.6 to 1.1 eV too narrow, and can close."], "caution": "Some of these results are doubtful; see the notes after them.", "values": {"host_band_gap_eV": 2.03, "stable_charges": [2, 0], "further_charges_may_be_stable": true, "transition_levels": [{"charges": "+2/0", "above_valence_band_eV": 1.53, "below_conduction_band_eV": 0.5}]}, "structure": {"cell": {"a": 3.972, "c": 11.271}, "sites": [["Cu", "1a", 0, 0, 0], ["Al", "1d", 0, 0, 0.5], ["Al", "2f", 0.5, 0.5, 0.2469], ["As", "2g", 0, 0.5, 0.3728], ["Se", "2g", 0, 0.5, 0.8779]], "relaxed_in": "r²SCAN", "starting_structure": "a calculated one, made by putting other elements into a structure from the Materials Project or the Crystallography Open Database and relaxing it with the learned potential PET-OMat"}, "ground_state": {"method": "r²SCAN", "program": "our DFT code", "energy_above_hull_meV_per_atom": 10, "magnetic_order": "none"}, "notes_on_the_results": {"notes": ["VASP then ran HSE06 on three of the defect's structures and on the perfect cell, with the atoms held. Those are the states that were stable in r²SCAN or might become so, and the hybrid hasn't tested any other charge. The valence-band top is the perfect cell's highest level, moved by r²SCAN's step from its k-point to the true top, and the gap of 2.0 eV is HSE06's by our DFT code.", "As the Fermi level rises through the gap, the defect's charge goes from +2 to 0. (+2/0) lies 1.53 eV above the valence-band top and 0.50 eV below the conduction-band bottom. It takes more than one electron at once (negative U), and there the charge +1 lies 0.44 eV higher. No negative state was found to be stable in the gap.", "Counting from the valence-band top, the study from r²SCAN's energies, in the same gap, has (+2/0) at 1.52 eV.", "At a charge of +2, it has 4 Se at 2.41 Å, where Cu had 4 Se at 2.42 Å. At a charge of 0, it has 3 Se at 2.48 Å and 2 Al at 2.75 to 2.79 Å, where Cu had 4 Se at 2.42 Å (of which 1 Se is now 3.74 Å away), and lies 1.4 Å off the site.", "No run was made at a negative charge, since the search stops where PBEsol shows no level of the defect's own for more electrons, so such a state isn't ruled out."]}, "run_times": {"this_property": ["Our DFT code, r²SCAN single point (8 atoms, 50 k-points): 8 s on 4 vCPUs (AMD EPYC).", "Our DFT code, HSE06 single point with band energies (8 atoms, 147 k-points, bands at 3 k-points): 88 s on 16 vCPUs (AMD EPYC).", "Our DFT code, r²SCAN single point with band energies (8 atoms, 150 k-points, bands at 4 k-points): 13 s on 4 vCPUs (AMD EPYC).", "Our DFT code, r²SCAN DFPT Γ-point phonons, permittivity and Born charges with their ground state (8 atoms, 128 k-points, further k-points of its own for the field's response): 41 s on 16 vCPUs (AMD EPYC).", "pydefect, finite-size charge corrections, 14 runs: 2 to 4 s each on 4 vCPUs, summing to 34 s.", "Its runs, timed or not, include those on the perfect crystal, and the semilocal search for the defect's structures."]}}